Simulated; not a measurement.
{"formula": "BaIn2As2", "space_group": "P2/m", "property": "pair of antisites", "of": {"defect": "Ba and In on each other's sites", "ends_as": "another defect, in which an exchanged atom lies far from the site that it was given", "charge": 0}, "method": {"name": "r²SCAN+rVV10 supercell, relaxed in a fixed cell", "program": "dft", "known_error": "It wasn't checked against measurement; in our tests larger cells changed it by up to 0.52 eV, and may change it by more where the two atoms aren't neighbours or leave their sites."}, "notes": ["Two nearby atoms of unlike elements, from among As, Ba and In, were exchanged in a supercell of 60 atoms that repeats every 10.3 Å, and all atoms were relaxed in the fixed cell.", "Only the neutral defect was calculated, though in a crystal with a gap a charged one may cost less.", "An element's sites are numbered in the order in which the structure lists them."], "caution": "Some of these results are doubtful; see the notes after them.", "values": {"energy_to_exchange_two_nearby_atoms_eV": 1.19}, "structure": {"cell": {"a": 10.304, "b": 4.31, "c": 13.369, "beta": 95.61}, "sites": [["Ba", "1a", 0, 0, 0], ["Ba", "1g", 0.5, 0, 0.5], ["Ba", "2n", 0.1855, 0.5, 0.2859], ["In", "2m", 0.1157, 0, 0.569], ["In", "2m", 0.3936, 0, 0.0582], ["In", "2n", 0.2023, 0.5, 0.833], ["In", "2n", 0.4125, 0.5, 0.7231], ["As", "2m", 0.0558, 0, 0.7639], ["As", "2m", 0.4274, 0, 0.2611], ["As", "2n", 0.2333, 0.5, 0.0347], ["As", "2n", 0.2702, 0.5, 0.5376]], "relaxed_in": "r²SCAN+rVV10", "starting_structure": "a calculated one from the Open Quantum Materials Database"}, "ground_state": {"method": "r²SCAN+rVV10", "program": "dft", "energy_above_hull_meV_per_atom": 0, "magnetic_order": "none"}, "notes_on_the_results": {"notes": ["The cheapest pair that stays exchanged is Ba3–In4 (4.16 Å), whose exchange takes 1.19 eV.", "The exchanged Ba ends 1.4 Å from the site that it was given, so the energy is that of what the swap turns into, and not of a plain pair of antisites. The distances that shorten by 0.4 Å or more, to under 3.6 Å, are 1 In–In from 4.15 to 2.75 Å, 2 As–Ba from 4.34 to 3.37 Å, 1 As–Ba from 4.72 to 3.40 Å, 3 As–In from 3.36 to 2.76 Å and 1 As–In from 4.98 to 2.96 Å. In all, 2 In and 1 Ba move by 1.3 to 2.8 Å.", "The crystal's gap in r²SCAN+rVV10 is 0.47 eV, and the swap leaves no level deep in it, and no free electrons or holes.", "A learned potential (PET-OMat) gave DFT its first guesses, and found no other low minimum by pushing the atoms around this pair, leaving aside any in which it goes back. Also relaxed: Ba1–In4 (6.28 Å), 0.62 eV higher; another Ba1–In4 (6.28 Å), 0.62 eV higher; Ba1–In2 (4.05 Å), 0.66 eV higher; Ba2–In3 (6.05 Å), 0.82 eV higher; Ba2–In2 (5.90 Å), 1.01 eV higher; As3–Ba3 (3.44 Å), 4.23 eV higher; As3–Ba1 (6.90 Å), 4.96 eV higher; As3–Ba3 (5.52 Å) from its first guess, 4.98 eV higher; As4–Ba3 (5.46 Å), 5.10 eV higher; another As4–Ba3 (5.46 Å), 5.10 eV higher; As3–Ba3 (5.52 Å) from a pushed guess, 5.10 eV higher; As2–Ba3 (7.25 Å), 5.12 eV higher; and 3 more. As1–Ba3 (3.31 Å), As2–Ba2 (3.21 Å), As2–Ba3 (3.34 Å), As3–Ba1 (3.23 Å) and As4–Ba3 (3.39 Å) don't count, since on relaxing one of the two atoms goes back to its own site. Further pairs were relaxed only with that potential, which puts Ba2–In4 (3.86 Å), Ba1–In1 (6.00 Å), As4–In4 (2.76 Å) and 35 more higher, though it can misrank them, but can't rule out Ba3–In3 (4.15 Å), As1–Ba2 (6.05 Å), another As1–Ba2 (6.05 Å) and 2 more.", "The remaining notes are on the crystal's structure and ground state.", "In r²SCAN+rVV10, a gap as narrow as this crystal's is often half the real one, or less."]}, "run_times": {"this_property": ["The learned potential PET-OMat, relaxations of a supercell with an antisite pair, 2 runs (60 atoms): 1.7 min (50 defect positions) and 1.8 min (12 defect positions) on 16 vCPUs (AMD EPYC).", "r²SCAN+rVV10 relaxation in a fixed cell, 25 runs (60 atoms, 8 k-points): from 43 s (7 steps) to 8.7 min (25 steps) on 16 vCPUs, summing to 71 min.", "r²SCAN+rVV10 single point, 48 runs: from 17 s (20 atoms, 72 k-points) to 3.6 min (60 atoms, 8 k-points, spin-polarised) on 16 vCPUs, summing to 82 min.", "r²SCAN+rVV10 single point (20 atoms, 24 k-points): 31 s on 4 vCPUs (Intel Xeon).", "Together these used 42 vCPU-hours.", "Its runs, timed or not, include those on the perfect crystal."]}}